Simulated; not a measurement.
{"formula": "BaZrTeO6", "space_group": "P-31c", "property": "relaxed structure and formation energy", "method": {"name": "r²SCAN", "program": "dft", "known_error": "On oxides and halides in our tests, it missed measured formation enthalpies by 0.07 eV per atom and volumes by 1% on average. Its competing phases and elements may have used any of our builds. Put on one zero, their energies agreed within 0.13 meV per atom in nine of ten, but about one magnetic run in fifty ended in another state."}, "notes": ["A learned potential took the relaxation's first steps, and DFT finished it. No distortion of lower symmetry was looked for, except any that an order of spins or orbitals brings, so the crystal may be unstable against one.", "The values with spin–orbit coupling rest on a further run, with no atom moved. All the others leave it out.", "The hull is built from a list of measured and predicted phases of these elements, in the same method. Most of those were relaxed by a learned potential and then loosely by DFT, which in a few left the potential's cell as it was.", "In our tests the cohesive energies of 22 transition metals missed by 0.4 eV per atom on average, and a compound carries its elements' errors in proportion.", "Our list of phases has no other structure of this formula, so none was compared.", "The gap in r²SCAN is typically 20 to 30% too narrow, by our tests."], "values": {"formation_energy_eV_per_atom": -2.534, "energy_above_hull_meV_per_atom": 12, "cohesive_energy_eV_per_atom": 5.54, "band_gap_eV": 3.51, "gap_is_direct": true, "least_direct_gap_eV": 3.51, "density_g_per_cm3": 5.15, "volume_Å3_per_atom": 16.21, "magnetic_order": "none", "formation_energy_with_spin_orbit_eV_per_atom": -2.526, "band_gap_with_spin_orbit_eV": 3.51, "least_direct_gap_with_spin_orbit_eV": 3.51, "dimensions_of_bonding": 3, "is_polar": false, "nearest_neighbours_Å": {"Te–O": 1.93, "Zr–O": 2.11, "Ba–O": 2.73}, "neighbours": {"Ba": "6 O at 2.73 Å [BaO₆ octahedron, angles 84 to 96°]", "Zr": "6 O at 2.11 Å [ZrO₆ octahedron, angles 74 to 98°]", "Te": "6 O at 1.93 Å [TeO₆ octahedron, angles 82 to 98°]", "O": "1 Te at 1.93 Å, 1 Zr at 2.11 Å (Te–O–Zr 102°) and 1 Ba at 2.73 Å"}, "lowest_mixture_of_other_formulas": [{"formula": "BaTeO4", "space_group": "Pbcn", "share_of_atoms": 0.667, "formation_energy_eV_per_atom": -1.948, "structure_is_from": "the Materials Project"}, {"formula": "ZrO2", "space_group": "P2_1/c", "share_of_atoms": 0.333, "formation_energy_eV_per_atom": -3.742, "structure_is_from": "the Materials Project"}], "energy_above_that_mixture_meV_per_atom": 12}, "structure": {"cell": {"a": 5.452, "c": 11.33}, "sites": [["Ba", "2b", 0, 0, 0], ["Zr", "2c", "1/3", "2/3", 0.25], ["Te", "2d", "2/3", "1/3", 0.25], ["O", "12i", 0.0236, 0.3977, 0.6527]], "relaxed_in": "r²SCAN", "before_relaxation": {"source": "a calculated one from the Alexandria database", "space_group": "P-31c", "cell": {"a": 5.522, "c": 11.451}, "sites": [["Ba", "2b", 0, 0, 0], ["Zr", "2c", "1/3", "2/3", 0.25], ["Te", "2d", "2/3", "1/3", 0.25], ["O", "12i", 0.023, 0.3982, 0.6522]]}}, "notes_on_the_results": {"notes": ["Through its 6 O, Ba shares corners with 6 Zr and 6 Te. Through its 6 O, Zr shares edges with 3 Te, and corners with 6 Ba. Through its 6 O, Te shares edges with 3 Zr, and corners with 6 Ba.", "The formation energy is relative to bcc Ba, ω-Zr (lower in r²SCAN than its usual form), trigonal Te and O₂ molecules.", "The relaxed crystal is itself among the listed phases, one from Alexandria.", "No moments survive from a start with parallel spins.", "The band gap is direct, at Γ."]}, "run_times": {"relaxation_and_ground_state": ["The learned potential PET-MAD, first guess at the structure, which DFT may not use (18 atoms): 15 s on 4 vCPUs (AMD EPYC).", "r²SCAN single point, 3 runs (18 atoms): from 8 s (32 k-points) to 19 s (196 k-points) on 4 vCPUs (AMD EPYC), summing to 42 s.", "r²SCAN relaxation (18 atoms, 48 k-points, 5 steps): 15 s on 4 vCPUs (AMD EPYC).", "r²SCAN single point with band energies, 2 runs (18 atoms, 48 k-points): 16 s (bands at 3 k-points) and 17 s (bands at 35 k-points) on 4 vCPUs (AMD EPYC).", "r²SCAN+SOC single point with band energies (18 atoms, 32 k-points, bands at 8 k-points): 11 s on 16 vCPUs (AMD EPYC).", "Together these used 9.9 vCPU-minutes."]}}